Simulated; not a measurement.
{"fragment": "cyclo[C(CHCH2)CHCHCHCH]", "formula": "C7H7", "face": "NiSi(010)", "about": "Part of a network of reactions for the thermal atomic layer deposition of NiSi on itself. The slab was cut from the crystal at rev-vdW-DF2's lattice (a = 5.156, b = 3.364, c = 5.600 Å), and is 6.7 Å thick, with its lowest 40% of atoms held and Ni and Si outermost. In rev-vdW-DF2 its surface energy is 16% above that of the lowest face that was tried, (111), at chemical potentials midway between those of the film's equilibria with its two neighbouring solids. In rev-vdW-DF2's tests of this slab with Cl, CO and an adatom, a finer k-mesh than the energies' moved an energy of adsorption by up to 0.01 eV (0.9%), a wider cell (where the site was the same) by 0.05 eV (3.9%), and more held layers by 0.03 eV (2.3%), where the percentages are of those energies' mean size. Large adsorbates in the wide cell also shift the top atoms sideways, by up to 0.5 Å, which those tests don't cover. ", "method": "Plane-wave PAW DFT. rev-vdW-DF2 made the structures and vibrations, from starts that learned potentials proposed, and r²SCAN+rVV10, optB88-vdW and RPBE are single points on those structures. optB88-vdW is close kin to rev-vdW-DF2, so their agreement shows little, and RPBE has no dispersion, so it binds large fragments too weakly. A star marks what is adsorbed. Each fragment is alone in its cell on a clean face, where a film that grows is crowded and rough. Energies are electronic, with no zero-point energy unless they say so. The slab is Ni40Si40, with its lowest 32 atoms held, in a cell of 1.16 nm² by 22.5 Å, with a dipole correction. Its k-mesh is 2×2 shifted for structures and 3×3 shifted for energies, which are extrapolated from a Gaussian smearing of 0.2 eV. Each energy had a search for lower electronic states. rev-vdW-DF2's also tested for a magnet, and the other methods have spin only where it found one. Free molecules and solids were relaxed in rev-vdW-DF2 too, in cells and meshes of their own, and each method has one cutoff for them and the slab. Atoms count as bonded within 1.22 times the sum of their covalent radii plus 0.1 Å, and hollows of different stacking aren't told apart. Wavenumbers are with the slab held still, so by the reduced mass the stretch of a bond to one of its atoms is too low, by up to about half where that atom is much the lighter.", "search": "The learned potential PET-MAD relaxed 112 starts, which were made by docking it at random sites. It then tried 96 changes to the lowest. Another learned potential relaxed 144 more starts. DFT relaxed 5 of the proposed structures.", "known_errors": ["Against 9 binding energies of H, O and small molecules on Ru, Rh and Ir, derived from measurements, the mean absolute error was 0.33 eV (29% of the mean size) in rev-vdW-DF2, 0.49 (43%) in r²SCAN+rVV10, 0.33 (29%) in optB88-vdW and 0.29 (25%) in RPBE. In rev-vdW-DF2, all of them were too strong. RPBE's error is mostly that of NH₃ and two alkanes, which it binds too weakly or not at all. In rev-vdW-DF2, 7 differences between them of over 0.2 eV (0.61 on average) were 25% off, and 100% had the right sign. So rev-vdW-DF2 missed our pass mark (0.2 eV and 25%, with differences under 50% off and 85% right in sign). Trends between faces are barely tested. No measured case had a halogen, a precursor or a large ligand, or was on Mo or a compound.", "A random 75 early fragments were searched again, about three times as hard and from another seed. In rev-vdW-DF2 that found a state over 0.1 eV lower (3% of a mean formation energy) in 6 of them, by at most 0.8 eV. The larger ones among them had had about 50 to 65 starts on PET-MAD, where later ones have 112."], "first_starts_that_became_something_else_on_PET-MAD": {"cyclo[C(CHCH2)CCHCHCH]* + H*": 1}, "formation_energy_eV": {"reaction": "7 CH4(g) → cyclo[C(CHCH2)CHCHCHCH]* + 10.5 H2(g)", "rev-vdW-DF2": 5.58, "r²SCAN+rVV10": 6.22, "optB88-vdW": 5.65, "RPBE": 8.0, "range": "2.42 eV, 38% of their mean size (0.64 eV without RPBE)", "signs": "agree"}, "in_rev-vdW-DF2": {"bonded": "C to 1 Si (×3); C to 1 Ni (×3)", "bonds_to_the_slab_Å": {"C1–Si(s)": [1.94], "C4–Si(s)": [1.98], "C7–Ni(s)": [2.17], "C9–Ni(s)": [2.3], "C11–Ni(s)": [2.25], "C13–Si(s)": [1.97]}, "own_bonds_Å": {"C1–C4": 1.53, "C4–C6": 1.48, "C6–C7": 1.4, "C7–C9": 1.46, "C9–C11": 1.39, "C6–C13": 1.49, "C11–C13": 1.5}, "bader_charge_e": -1.76, "bader_charges_e": {"C1": -0.61, "C4": -0.53, "C6": -0.03, "C7": -0.13, "C9": -0.08, "C11": -0.12, "C13": -0.55}, "work_function_eV": {"clean": 5.01, "with_it": 4.15}, "d_band_centre_of_the_bonded_atoms_when_clean_eV": -1.77, "largest_move_of_a_slab_atom_Å": 0.39, "poses_and_their_eV_above_it_on_the_structures_mesh": [["C to 1 Si (×3); C to 1 Ni (×3)", 0.0], ["C to 1 Si (×3); C to 1 Ni (×2)", 0.09], ["C to 1 Si (×3); C to 1 Ni (×2)", 0.19], ["C to 1 Si (×4); C to 1 Ni (×3)", 0.47], ["C to 1 Si (×3)", 0.52]], "structure_Å": "C1 0.00 0.00 1.71; H2 0.95 -0.55 1.75; H3 -0.59 -0.31 2.59; C4 0.26 1.51 1.71; H5 1.00 1.80 2.49; C6 -0.97 2.32 1.87; C7 -2.26 1.83 2.10; H8 -2.50 0.83 2.45; C9 -3.17 2.97 2.25; H10 -4.19 2.90 2.63; C11 -2.44 4.15 2.12; H12 -2.78 5.15 2.41; C13 -1.01 3.81 1.82; H14 -0.23 4.32 2.40; Si(s) -0.96 -0.41 0.07; Si(s) 1.17 2.03 0.04; Ni(s) -2.58 1.26 0.03; Ni(s) -3.40 3.79 0.11; Si(s) -1.05 4.53 -0.01"}, "run_times": ["a search for a fragment's poses with the learned potential PET-MAD (94 atoms): 846 s on 16 vCPUs (Intel Xeon).", "relaxations with a learned potential, and not DFT (94 atoms): 29 s on one shared H100.", "rev-vdW-DF2 relaxation of a slab, 6 runs (80 to 94 atoms): 40 to 244 s each on 16 vCPUs (AMD EPYC, Intel Xeon).", "rev-vdW-DF2 single point on a slab, with a search for lower electronic states, 4 runs (80 to 94 atoms): 25 to 459 s each on 16 vCPUs (AMD EPYC, Intel Xeon).", "r²SCAN+rVV10 single point on a slab, with a search for lower electronic states, 2 runs (80 to 94 atoms): 243 to 494 s each on 16 vCPUs (Intel Xeon).", "optB88-vdW single point on a slab, with a search for lower electronic states, 2 runs (80 to 94 atoms): 37 to 48 s each on 16 vCPUs (AMD EPYC, Intel Xeon).", "RPBE single point on a slab, with a search for lower electronic states, 2 runs (80 to 94 atoms): 28 to 44 s each on 16 vCPUs (AMD EPYC).", "rev-vdW-DF2 force constants of an adsorbate by finite differences in the DFT code, 3 runs (94 atoms): 335 to 1,230 s each on 16 vCPUs (AMD EPYC, Intel Xeon)."]}